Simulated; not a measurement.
{"formula": "BaLa2ZnO5", "space_group": "I4/mcm", "property": "point defect", "of": {"defect": "Ba vacancy"}, "method": {"name": "HSE06 supercell at one k-point, with the atoms held where r²SCAN left them after a search in PBEsol, and corrected for its size", "program": "VASP 6.6.1, with our DFT code for the band gap and the permittivities, and pydefect 0.10.1 for the correction", "known_error": "This sort of defect wasn't checked systematically, but donors' levels deeper than 0.1 eV were 0.3 eV from measured ones on average, and anion vacancies' 0.5 eV; it binds localised holes less deeply than our study in r²SCAN, by up to 2 eV in the widest gaps."}, "notes": ["Charges from +2 to −2 were calculated, in a supercell of 72 atoms whose images lie 9.8 Å apart. There, at one mean-value k-point, away from Γ, VASP relaxed 24 defect structures with PBEsol, and then, with r²SCAN, the best at each charge that the defect held. A relaxation stops, often at its first step in the second functional, once it is predicted to gain under 4 meV more in the first or 8 meV in the second, and that gain is counted. One that runs out of steps may have up to 50 meV left. The size correction (after Kumagai and Oba) uses a static permittivity of 25 to 34 by axis.", "At a charge of 0 or above, the vacancy's holes can bond the anions around it in many ways. So further starting structures brought those anions together, or moved one towards the empty site. The most promising new structures, if any, were also relaxed in r²SCAN, and count where it finds them clearly lower. A still lower one isn't ruled out. Much of the conduction-band bottom lies on La, whose 4f levels r²SCAN misplaces, so the defect's levels are less sure than usual.", "Only the nearest neighbours are listed, so longer bonds may be left out.", "The remaining notes are on the crystal's structure and ground state.", "The gap in r²SCAN is typically 20 to 30% too narrow, by our tests."], "caution": "Some of these results are doubtful; see the notes after them.", "values": {"host_band_gap_eV": 4.65, "stable_charges": null, "transition_levels": [{"charges": "+2/0", "above_valence_band_eV": null, "below_conduction_band_eV": null}, {"charges": "0/-2", "above_valence_band_eV": 0.49, "below_conduction_band_eV": 4.16}]}, "structure": {"cell": {"a": 6.905, "c": 11.588}, "sites": [["Ba", "4a", 0, 0, 0.25], ["La", "8h", 0.1747, 0.6747, 0], ["Zn", "4b", 0, 0.5, 0.25], ["O", "4c", 0, 0, 0], ["O", "16l", 0.1452, 0.6452, 0.3661]], "relaxed_in": "r²SCAN", "starting_structure": "a measured one from the Crystallography Open Database"}, "ground_state": {"method": "r²SCAN", "program": "our DFT code", "energy_above_hull_meV_per_atom": 0, "magnetic_order": "none"}, "notes_on_the_results": {"notes": ["VASP then ran HSE06 on four of the defect's structures and on the perfect cell, with the atoms held. Those are the states that were stable in r²SCAN or might become so, and the hybrid hasn't tested any other charge. The valence-band top is the perfect cell's highest level, moved by r²SCAN's step from its k-point to the true top, and the gap of 4.7 eV is HSE06's by our DFT code.", "As the Fermi level rises through the gap, the defect's charge seems to go from +2 to 0, then −2. (+2/0) isn't settled: at a charge of +1, its electron might trap itself in so polar a crystal, and no distortion that would trap it was calculated. Whatever that state's energy, the charges +2 and 0 cross 0.44 eV above the valence-band top and 4.21 eV below the conduction-band bottom. The charge of 0 may not be stable at all, since the state at a charge of +1 may lie lower. (0/−2) lies 0.49 eV above the valence-band top and 4.16 eV below the conduction-band bottom. It takes more than one electron at once, but there the charge −1 lies 0.02 eV higher, so near that a negative U isn't shown.", "Counting from the valence-band top, the study from r²SCAN's energies, in the same gap, has (+2/−1) unsettled at 0.31 eV; (−1/−2) at 0.62 eV. That study's energy at a charge of −1 isn't plain r²SCAN's, whose self-interaction tends to spread a carrier. The trapped hole's energy is taken from its orbital, as calculated in the same structure without that carrier.", "At a charge of −2, its 10 nearest O (at first 2.90 to 2.97 Å away) move about 0.15 Å outwards, and its 4 nearest Zn (at first 3.45 Å away) move about 0.05 Å inwards. At a charge of 0, one O atom nearby moves 1.4 Å towards the site, and then has 1 O at 1.51 Å. At a charge of +2, one O atom nearby moves 2.3 Å towards the site, and then has 2 O at 1.49 Å.", "At a charge of +2, HSE06 leaves a force of 1.1 eV/Å, net of any in the perfect cell, on an atom, so that state might gain up to some tenths of an eV by relaxing. With self-interaction taken out, the study in r²SCAN traps a hole 0.62 eV from the valence-band top, at a charge of −1. Methods can differ by half an eV or more on such a carrier, even on one structure.", "The study in r²SCAN has these doubts, which the hybrid hasn't tested. With the Fermi level at the valence-band top, La on Ba's site and a distant vacancy of La together cost 0.7 eV less, so there this vacancy may turn into such a pair.", "HSE06 often makes so wide a gap too narrow, by a few tenths of an eV or, in the widest, by over 2 eV, so levels may lie further from one edge or both than is given, and one just inside the true gap may be missed."]}, "run_times": {"this_property": ["Our DFT code, r²SCAN single point (18 atoms, 32 k-points): 10 s on 4 vCPUs (AMD EPYC).", "Our DFT code, HSE06 single point with band energies (18 atoms, 16 k-points, bands at 1 k-point): 37 s on 16 vCPUs (AMD EPYC).", "Our DFT code, r²SCAN single point with band energies (18 atoms, 75 k-points, bands at 4 k-points): 11 s on 4 vCPUs (AMD EPYC).", "Our DFT code, r²SCAN DFPT Γ-point phonons, permittivity and Born charges with their ground state (18 atoms, 32 k-points, further k-points of its own for the field's response): 23 s on 16 vCPUs (AMD EPYC).", "pydefect, finite-size charge corrections, 28 runs: 2 to 8 s each on 4 vCPUs, summing to 76 s.", "Its runs, timed or not, include those on the perfect crystal, and the semilocal search for the defect's structures."]}}